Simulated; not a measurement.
{"formula": "SrBi2O6", "space_group": "P-31m", "property": "doping limits", "method": {"name": "r²SCAN supercells of the charged native defects, at one k-point, corrected for their size, and set against HSE06's band edges", "program": "VASP 6.6.1, with our DFT code for the band edges and the permittivity, and pydefect 0.10.1 for the correction", "known_error": "Where two crystals' limits differed by 0.75 eV or more, the one with the lower value had reached the higher measured carrier density in 26 of 26 p-type pairs, mostly against three oxides, and 36 of 47 n-type ones, and in wide gaps the limits can be too hopeful by 0.7 eV or more."}, "notes": ["The limits are from vacancies of Sr, Bi and O; interstitial Sr, Bi and O; the antisites O on Sr, O on Bi, Sr on O, Bi on O, Bi on Sr and Sr on Bi. Net charges are in brackets, with any spin. With its electrons paired, each is taken at its usual charges, or, if it has none, at growing charges of both signs, up to one that is too great for it, and beyond 4 only as far as its ions' full charges lead. Unpaired electrons are tried where one of those states has a level for them. A listed state needn't be the defect's stable one anywhere in the gap, and at a high charge may include carriers that the host traps beside it. The supercell has 54 atoms, and its images lie 9.6 Å apart. There, at one mean-value k-point, away from Γ, VASP relaxed 80 defect structures with PBEsol, and then, with r²SCAN, each defect's best at each charge that it held. A relaxation stops, often at its first step in the second functional, once it is predicted to gain under 4 meV more in the first or 8 meV in the second, and that gain is counted. One that runs out of steps may have up to 50 meV left. The size correction (after Kumagai and Oba) uses a static permittivity of 7.7 to 12.4 by axis.", "A limit is the Fermi level at which the first of these native defects costs nothing, and says nothing of whether a dopant dissolves or is shallow.", "The remaining notes are on the crystal's structure and ground state.", "The gap in r²SCAN is typically 20 to 30% too narrow, by our tests."], "caution": "The crystal's structure or ground state is in some doubt; see the notes after the results.", "values": {"host_band_gap_eV": 2.77, "p_type_limit_above_valence_band_eV": 1.86, "n_type_limit_below_conduction_band_eV": -1.26, "growth_for_these_limits": "the only one that competing phases leave"}, "structure": {"cell": {"a": 5.571, "c": 5.369}, "sites": [["Sr", "1a", 0, 0, 0], ["Bi", "2d", "1/3", "2/3", 0.5], ["O", "6k", 0.3706, 0, 0.2831]], "relaxed_in": "r²SCAN", "starting_structure": "a measured one from the Crystallography Open Database"}, "ground_state": {"method": "r²SCAN", "program": "our DFT code", "energy_above_hull_meV_per_atom": 21, "magnetic_order": "none"}, "notes_on_the_results": {"notes": ["Aligned by the mean electrostatic potential, HSE06's valence-band top lies 0.83 eV below r²SCAN's, and its conduction-band bottom 0.21 eV above r²SCAN's, whose gap is 1.73 eV with the supercell's settings. These values leave out spin–orbit coupling, which widens the ground state's gap by 0.04 eV. The chemical potentials are bounded by the crystal's competing phases, calculated in our DFT code with r²SCAN at 0 K, and by O₂ at 1000 K and 1 bar, with free energies from CODATA and the NIST-JANAF tables. Any lower form of its own formula is ignored. These energies put the crystal 20 meV per atom above its competing phases of other formulas, which is within the functional's error, so it is taken as level with them, which narrows the chemical potentials' range or fixes them.", "p-type limit: 1.86 eV, counted from the valence-band top into the gap. With the Fermi level there, Bi on Sr (+) costs nothing. This is with chemical potentials, counted from the elements at 0 K, of −7.01 eV for Sr, −3.30 eV for Bi and 0.00 eV for O, in equilibrium with solid BiO₂ from the Materials Project and solid Sr₂Bi₂O₇ (structure by analogy). By these energies the crystal can't form from O₂ at 1000 K and 1 bar (−1.10 eV for O). The limit depends on how stable solid Sr₂Bi₂O₇ really is, for which only a predicted structure was used.", "In that growth, with the Fermi level at the valence-band top, the formation energies, in the order in which the donors would pin it, are −1.86 eV for Bi on Sr (+), −3.62 eV for interstitial Bi (3+), −5.33 eV for interstitial Bi (5+), −4.22 eV for interstitial Bi (4+, spin 1/2), −2.03 eV for interstitial Sr (2+), −1.82 eV for Bi on Sr (2+, spin 1/2), −4.21 eV for Bi on O (5+), −1.62 eV for the O vacancy (2+), −3.03 eV for Bi on O (4+, spin 1/2), −1.99 eV for Bi on O (3+), −3.77 eV for Bi on O (6+, spin 1/2), −1.74 eV for Bi on Sr (3+), −2.28 eV for Sr on O (4+), −3.71 eV for Bi on O (7+), −1.34 eV for Sr on O (3+, spin 1/2), −0.15 eV for Sr on O (2+), 0.09 eV for Bi on O (2+, spin 1/2), 0.06 eV for the O vacancy (+, spin 1/2), 0.57 eV for O on Bi (3+), 0.59 eV for O on Bi (2+, spin 1/2), 1.62 eV for O on Sr (3+, spin 1/2), 2.24 eV for O on Sr (2+), 2.12 eV for Bi on O (+), 2.80 eV for O on Bi (+, spin 1) and 3.12 eV for O on Sr (+, spin 1/2). Where a defect costs more at a greater charge, by these energies it never takes that charge with the Fermi level in the gap. Bi on Sr (+) has 6 O at 2.42 to 2.46 Å, where Sr had 6 O at 2.56 Å.", "n-type limit: −1.26 eV, counted from the conduction-band bottom into the gap, and so inside the band. Only with the Fermi level there would interstitial O (2−) cost nothing. This is in the same growth. The limit depends on how stable solid Sr₂Bi₂O₇ really is, for which only a predicted structure was used.", "In that growth, with the Fermi level at the conduction-band bottom, the formation energies, in the order in which the acceptors would pin it, are 2.52 eV for interstitial O (2−), 2.54 eV for the Sr vacancy (2−), 4.19 eV for Sr on Bi (3−), 6.06 eV for O on Sr (4−), 8.68 eV for the Bi vacancy (5−), 7.77 eV for the Bi vacancy (4−, spin 1/2), 5.89 eV for O on Bi (3−), 4.15 eV for O on Sr (2−), 2.14 eV for interstitial O (−, spin 1/2), 4.39 eV for Sr on Bi (2−, spin 1/2), 5.41 eV for O on Bi (2−, spin 1/2), 3.75 eV for O on Sr (−, spin 1/2), 4.94 eV for the Sr vacancy (−, spin 1/2) and 5.56 eV for O on Bi (−). Where a defect costs more at a greater charge, by these energies it never takes that charge with the Fermi level in the gap. Interstitial O (2−) has 2 Bi at 2.22 Å, 3 O at 2.48 to 2.56 Å and 2 Sr at 2.54 to 2.59 Å, and one O atom has moved 1.0 Å away from it.", "HSE06 often falls short in a gap this wide. DD-RSH-CAM, a hybrid whose exact exchange follows the crystal's screening in r²SCAN, puts the band edges 4.1 eV apart, by our DFT code and without spin–orbit coupling. In oxides that is often 0.5 eV or more too wide. With its edges in place of HSE06's, the same defects would give a p-type limit of 2.87 eV. In our tests on four oxides and nitrides, published n-type limits lay within about 0.2 eV of DD-RSH-CAM's, and three p-type ones between the two hybrids'.", "O on Sr (4+) is left out, since it doesn't hold that charge here, and takes electrons from the valence band or from distant atoms. O on Sr (3−), O on Bi (5−), O on Bi (4−), Sr on O (2−), Sr on O (−) and Bi on O (−) are left out, since each doesn't hold that charge here, and gives electrons to the conduction band or to distant atoms. Whether a defect holds a charge was tested only in PBEsol or r²SCAN, so a state that is left out might be held with the Fermi level between r²SCAN's band edge and HSE06's. The n-type limit lies beyond r²SCAN's own band edge, so such a state could pin the Fermi level sooner. A hole or an electron in a wide orbital that is made of a band's own states is taken to move with that band's edge from r²SCAN to HSE06. The formation energies above include that change, which is 1.66 eV for Bi on Sr (3+), 0.83 eV for Bi on Sr (2+, spin 1/2), 0.83 eV for the Sr vacancy (−, spin 1/2) and 0.42 eV for O on Sr (4−). Far inside a band, a charge state that wasn't calculated can form first. So may one that the defect doesn't hold at the band's edge. Such a limit can therefore be too hopeful, by up to about 1 eV.", "The remaining notes are on the crystal's structure and ground state.", "Learned potentials relaxed some other structures of this formula and put them higher, and DFT didn't calculate them, so one may still be lower."]}, "run_times": {"this_property": ["Our DFT code, r²SCAN single point (9 atoms, 80 k-points): 3 s on 4 vCPUs (AMD EPYC 9R45).", "Our DFT code, HSE06 single point with band energies (9 atoms, 80 k-points, bands at 1 k-point): 21 s on 16 vCPUs (AMD EPYC).", "Our DFT code, r²SCAN single point with band energies (9 atoms, 150 k-points, bands at 4 k-points): 7 s on 4 vCPUs (AMD EPYC).", "Our DFT code, r²SCAN DFPT Γ-point phonons, permittivity and Born charges with their ground state (9 atoms, 5×5×5 k-mesh, further k-points of its own for the field's response): 19 s on 16 vCPUs (AMD EPYC).", "pydefect, finite-size charge corrections, 124 runs: 2 to 3 s each on 4 vCPUs, summing to 4.7 min.", "Our DFT code, r²SCAN DFPT permittivity and Born charges with their ground state (9 atoms, 5×5×5 k-mesh, further k-points of its own for the field's response): 9 s on 16 vCPUs (AMD EPYC).", "Our DFT code, RPA@r²SCAN dielectric matrix at one q-point with its ground state (9 atoms, 3 k-points, 1,295 empty bands, 150 eV screening cutoff): 15 s on 16 vCPUs (AMD EPYC).", "Our DFT code, DD-RSH-CAM single point (9 atoms, 80 k-points): 16 s on 16 vCPUs (AMD EPYC).", "Our DFT code, DD-RSH-CAM's screened stand-in single point with band energies, 2 runs (9 atoms, 80 k-points, bands at 1 k-point): 23 to 29 s each on 16 vCPUs.", "Its runs, timed or not, include those on the perfect crystal, and any on an element, but not those behind its hull of competing phases."]}}